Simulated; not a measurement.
{"formula": "CuI", "space_group": "F-43m", "property": "sound speeds, the Debye temperature, and rough estimates of the thermal conductivity", "method": {"name": "Christoffel's equation for sound, starting from the crystal as relaxed in r²SCAN+D3", "program": "dft", "run_in": "r²SCAN+D3", "by_quantity": ["Debye temperature, longitudinal speed of sound, transverse speed of sound: r²SCAN+D3, from the elastic constants"], "in_general": "The elastic constants, from strained cells in the ground state's own method, give the speeds and the Debye temperature. Cahill's model gives the conductivity of a glass, and Slack's formula a rough one for the crystal, with no scattering calculated and the anharmonicity guessed from Poisson's ratio. In our test on 51 measured crystals, with r²SCAN's elastic constants, Slack's was typically off by a factor of 2.6, either way. The ground state's own program gives the stresses. Our own scripts fit the elastic constants to them, and apply the published formulas."}, "values": {"longitudinal_sound_speed_of_a_polycrystal_in_km/s": 3.39, "shear_sound_speed_of_a_polycrystal_in_km/s": 1.63, "Debye_mean_of_the_sound_speeds_in_km/s": 1.81, "highest_sound_speed_in_any_direction_in_km/s": 3.62, "lowest_sound_speed_in_any_direction_in_km/s": 1.23, "acoustic_impedance_of_a_polycrystal_in_MRayl": 20.0, "Debye_temperature_from_the_elastic_constants_in_K": 180, "least_lattice_thermal_conductivity_at_300_K_by_Cahill's_model_in_W/(m_K)": 0.4, "lattice_thermal_conductivity_at_300_K_by_Slack's_formula_in_W/(m_K)": 2.3}, "structure": {"cell": {"a": 5.98}, "sites": [["Cu", "4a", 0, 0, 0], ["I", "4c", 0.25, 0.25, 0.25]], "relaxed_in": "r²SCAN+D3", "starting_structure": "a measured one from the Crystallography Open Database"}, "notes_on_the_results": {"notes": ["Sound, from the elastic constants by the DFT code's r²SCAN+D3: in a polycrystal 3.39 km/s lengthwise and 1.63 in shear, from a bulk modulus of 46.9 GPa, a shear modulus of 15.8 GPa and a density of 5.91 g/cm³. Its acoustic impedance is 20.0 MRayl.", "The three waves' speeds in km/s are 3.15, 1.97 and 1.97 along a. Over all directions they range from 1.23 to 3.62.", "Debye temperature: 180 K, from a mean speed of 1.81 km/s, which is over the single crystal's directions and weights the slowest waves most.", "Cahill's model gives 0.40 W/(m K) at 300 K for the conductivity that its lattice would have as a glass, which is roughly the least that it could have.", "Slack's formula gives 2.3 W/(m K) at 300 K, for 2 atoms in the primitive cell and a Grüneisen parameter of 2.12, which is only guessed from Poisson's ratio, 0.35. No scattering of phonons was calculated."]}, "run_times": {"this_calculation": ["r²SCAN+D3 relaxation in a fixed cell for the elastic constants, 2 runs (2 atoms, 7×7×7 k-mesh, 3 steps): 11 s each on 4 vCPUs (Intel Xeon)."]}}